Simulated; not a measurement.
{"material": "amorphous Al₄₅Mg₂₉Hf₁₄Si₁₂ oxide", "family": "amorphous high-κ oxides", "design": {"base": "Al", "second": "Hf", "second_percent": 14, "third": "Si", "third_percent": 12, "fourth": "Mg", "fourth_percent": 29, "nitrogen": 0}, "nominal_atomic_percent": {"Al": 18.11, "Hf": 5.63, "Mg": 11.67, "O": 59.76, "Si": 4.83}, "method": "One cell of this glass, which learned potentials quenched from the melt and DFT then relaxed. One cell's values scatter about the glass's. Springs kept the hot anions from pairing. So fast a quench leaves more disorder than a real glass has, and the composition may really crystallise or unmix. VASP then calculated the cells in r²SCAN+rVV10 at one k-point, without spin. A cell counts as relaxed if no force is over 0.15 eV/Å. A learned potential proposes how the ions follow a strain or a field, and directions in which it slides are pinned. That can leave one cell's modulus a fifth too high. The moduli are Voigt's averages, an upper bound. Neighbours are counted within 1.32 times the cation's usual distance to its three nearest anions, and their means are over the cations. The mean bond length averages each kind of bond's median. The formation energy is from the elements' crystals and molecules, whose runs had their own cutoff and k-meshes, with no correction. The electrons' responses are plain r²SCAN's. The spectrum is of independent electrons on a finer mesh, with the empty bands raised by HSE06's shift. Tauc's line is fitted where α is 30,000 to 200,000 per cm, and no gap is given where it ends well below the cells' lowest transitions. The index is at 633 nm, from ε∞ in a finite field, with that spectrum's dispersion.", "check_against_measurements": {"summary": "Against measurements on dense films and bulk glasses of oxides and oxynitrides, this method's mean error, and its root-mean-square error in a change, were: density 1% low and 5% (45 cases); Young's modulus 18% low and 21% (29 cases); index 1% high and 3% (34 cases); dielectric constant κ 3% low and 37% (76 cases); Tauc gap 13% low and 23% (31 cases, and 1 with no value). Over amorphous materials of all sorts, they were 1% high and 2% for 50 bond lengths, and 1% high and 13% for 53 coordination numbers. No formation energy or thermal conductivity was compared.", "properties": {"density": {"bar": "met", "least_change_taken_as_resolved": "12%"}, "Young's modulus": {"bar": "missed, with an error in a change of 21% (23% among films), against a bar of 11% and 64% for predicting no change", "least_change_taken_as_resolved": "26%"}, "refractive index": {"bar": "missed, with an error in a change of 4.1% among films, against a bar of 3.5% and 19% for predicting no change", "least_change_taken_as_resolved": "7%"}, "dielectric constant κ": {"bar": "missed, with an error in a change of 37% (45% among films), against a bar of 15% and 90% for predicting no change", "least_change_taken_as_resolved": "57%"}, "Tauc gap": {"bar": "missed, with an error in a change of 23%, against a bar of 9% and 39% for predicting no change", "least_change_taken_as_resolved": "26%"}, "mean bond length": {"bar": "missed, with an error in a change of 2.7% among films, against a bar of 2% and 22% for predicting no change", "least_change_taken_as_resolved": "4%"}, "mean coordination number": {"bar": "missed, with an error in a change of 13% (15% among films), against a bar of 10% and 69% for predicting no change", "least_change_taken_as_resolved": "17%"}}}, "atoms_in_the_cell": {"Al": 18, "Hf": 6, "Mg": 12, "O": 61, "Si": 5}, "density_g_per_cm3": 4.372, "youngs_modulus_gpa": 135.218, "mean_coordination": 4.976, "mean_bond_length_angstrom": 1.921, "formation_energy_ev_per_atom": -3.207, "bulk_modulus_gpa": 103.729, "shear_modulus_gpa": 52.707, "failures": [], "structure_from_the_learned_potential": {"cubic_cell_side_angstrom": 10.429, "positions_angstrom": {"Al": [[0.106, 8.326, 0.546], [9.196, 0.672, 7.946], [2.632, 4.612, 7.103], [3.983, 7.187, 7.827], [4.833, 3.037, 7.182], [0.711, 8.277, 3.655], [0.21, 1.319, 3.32], [5.356, 2.425, 1.188], [8.87, 6.095, 5.246], [6.564, 10.056, 6.764], [2.456, 0.194, 2.845], [5.534, 7.82, 9.897], [7.67, 9.483, 0.268], [8.771, 8.802, 6.003], [4.783, 10.382, 9.375], [5.604, 4.61, 5.19], [9.051, 3.839, 8.444], [7.863, 4.491, 1.19]], "Hf": [[0.746, 6.579, 7.761], [2.135, 1.628, 7.499], [2.87, 3.722, 2.801], [5.155, 1.489, 4.533], [5.214, 6.199, 2.284], [6.092, 7.671, 4.988]], "Mg": [[2.657, 3.51, 10.207], [9.966, 1.648, 0.073], [3.408, 9.328, 5.477], [10.408, 5.131, 10.344], [5.306, 9.862, 2.114], [2.519, 6.576, 0.992], [0.459, 5.596, 2.555], [8.449, 7.123, 2.524], [3.037, 6.498, 4.793], [8.156, 2.307, 5.666], [6.905, 1.825, 9.079], [7.794, 7.086, 8.065]], "O": [[6.192, 2.986, 5.857], [8.999, 3.482, 10.208], [4.306, 4.618, 6.467], [1.069, 4.204, 3.813], [3.989, 1.694, 6.377], [3.685, 0.109, 4.012], [4.315, 7.645, 6.167], [2.32, 8.186, 4.285], [0.325, 1.473, 8.307], [0.371, 7.079, 9.725], [1.871, 1.896, 2.963], [7.111, 2.825, 1.591], [4.418, 6.99, 0.613], [1.542, 3.241, 6.275], [1.565, 1.901, 0.239], [8.03, 8.022, 4.511], [7.834, 5.162, 8.388], [1.688, 5.746, 6.094], [5.709, 9.457, 0.249], [5.848, 3.518, 8.543], [9.286, 5.513, 1.443], [10.128, 2.108, 4.812], [8.933, 8.555, 1.197], [9.458, 4.398, 5.584], [4.401, 8.62, 8.756], [5.275, 1.525, 10.182], [0.16, 4.698, 8.389], [4.441, 3.475, 4.017], [0.735, 9.896, 0.004], [7.306, 7.968, 9.689], [0.765, 10.075, 3.077], [2.75, 6.003, 8.362], [5.67, 9.938, 5.284], [7.327, 1.641, 3.967], [3.056, 10.248, 1.232], [9.362, 7.024, 6.742], [7.063, 5.526, 2.559], [7.112, 8.392, 6.826], [5.87, 0.469, 8.053], [5.687, 8.047, 2.951], [2.992, 0.419, 9.084], [7.321, 0.111, 1.77], [8.407, 2.382, 7.703], [4.08, 3.623, 1.171], [5.515, 6.328, 8.562], [9.389, 1.677, 2.129], [10.391, 8.996, 5.231], [9.957, 9.476, 7.564], [8.199, 0.23, 6.383], [1.613, 4.751, 0.944], [5.1, 1.367, 2.524], [1.018, 7.569, 1.895], [1.803, 8.243, 7.228], [7.075, 5.773, 5.521], [1.842, 0.101, 6.217], [4.983, 6.047, 4.329], [3.116, 3.279, 8.299], [3.147, 5.753, 2.773], [8.392, 0.428, 9.599], [9.995, 6.704, 3.897], [6.452, 4.993, 0.194]], "Si": [[7.766, 1.502, 2.417], [0.383, 3.594, 5.157], [0.828, 9.334, 6.579], [6.33, 4.976, 9.022], [2.072, 0.37, 0.038]]}}, "structure_relaxed_by_dft": {"cubic_cell_side_angstrom": 10.403, "positions_angstrom": {"Al": [[0.104, 8.311, 0.549], [9.167, 0.666, 7.929], [2.63, 4.6, 7.093], [3.965, 7.171, 7.805], [4.823, 3.018, 7.17], [0.706, 8.257, 3.645], [0.207, 1.316, 3.314], [5.336, 2.426, 1.184], [8.837, 6.098, 5.223], [6.545, 10.032, 6.743], [2.446, 0.178, 2.848], [5.522, 7.801, 9.866], [7.651, 9.454, 0.277], [8.75, 8.784, 5.995], [4.769, 10.362, 9.342], [5.591, 4.597, 5.175], [9.035, 3.824, 8.416], [7.846, 4.472, 1.202]], "Hf": [[0.739, 6.561, 7.742], [2.126, 1.628, 7.476], [2.853, 3.711, 2.778], [5.139, 1.487, 4.515], [5.198, 6.14, 2.264], [6.07, 7.651, 4.959]], "Mg": [[2.665, 3.519, 10.175], [9.959, 1.642, 0.059], [3.399, 9.305, 5.475], [10.374, 5.11, 10.321], [5.285, 9.829, 2.097], [2.514, 6.567, 0.971], [0.474, 5.599, 2.546], [8.421, 7.096, 2.522], [3.027, 6.477, 4.768], [8.136, 2.296, 5.652], [6.887, 1.823, 9.073], [7.784, 7.068, 8.048]], "O": [[6.175, 2.968, 5.844], [8.968, 3.47, 10.18], [4.299, 4.602, 6.455], [1.07, 4.204, 3.802], [3.968, 1.688, 6.352], [3.672, 0.106, 4.015], [4.304, 7.626, 6.146], [2.319, 8.171, 4.277], [0.317, 1.466, 8.3], [0.366, 7.059, 9.705], [1.87, 1.885, 2.96], [7.088, 2.811, 1.579], [4.41, 6.973, 0.607], [1.535, 3.242, 6.267], [1.582, 1.91, 0.238], [8.02, 7.977, 4.51], [7.825, 5.15, 8.374], [1.692, 5.74, 6.084], [5.699, 9.439, 0.232], [5.838, 3.51, 8.531], [9.268, 5.492, 1.45], [10.1, 2.11, 4.803], [8.909, 8.53, 1.208], [9.43, 4.405, 5.571], [4.392, 8.606, 8.723], [5.244, 1.522, 10.158], [0.178, 4.673, 8.367], [4.434, 3.483, 3.995], [0.72, 9.882, 0.002], [7.298, 7.933, 9.678], [0.751, 10.047, 3.071], [2.743, 5.981, 8.36], [5.666, 9.904, 5.255], [7.303, 1.639, 3.955], [3.043, 10.206, 1.231], [9.342, 7.008, 6.73], [7.055, 5.477, 2.594], [7.094, 8.371, 6.815], [5.851, 0.492, 8.018], [5.689, 8.009, 2.914], [2.981, 0.41, 9.051], [7.293, 0.103, 1.771], [8.38, 2.372, 7.682], [4.094, 3.659, 1.163], [5.498, 6.314, 8.535], [9.37, 1.68, 2.117], [10.365, 8.969, 5.219], [9.924, 9.444, 7.552], [8.18, 0.228, 6.36], [1.608, 4.736, 0.945], [5.059, 1.367, 2.511], [1.025, 7.559, 1.888], [1.808, 8.226, 7.223], [7.048, 5.762, 5.517], [1.831, 0.109, 6.196], [4.964, 6.028, 4.308], [3.123, 3.264, 8.281], [3.125, 5.744, 2.763], [8.362, 0.422, 9.581], [9.985, 6.693, 3.885], [6.441, 5.006, 0.211]], "Si": [[7.749, 1.495, 2.406], [0.38, 3.598, 5.147], [0.825, 9.311, 6.567], [6.317, 4.971, 9.008], [2.069, 0.37, 0.034]]}}, "run_times": ["melt and quench on the learned potential PET-MAD-S 1.6 (with VASP's single points, to correct its pressure), 6 runs (97 to 102 atoms): 6,271 to 9,465 s each on 4 vCPUs (AMD EPYC).", "r²SCAN+rVV10 relaxation in VASP, 6 runs (97 to 102 atoms): 252 to 492 s each on 16 vCPUs (AMD EPYC, Intel Xeon).", "r²SCAN response to a field in VASP, 4 runs (97 to 102 atoms): 477 to 1,339 s each on 16 vCPUs (AMD EPYC, Intel Xeon).", "r²SCAN+rVV10 force constants in VASP, 4 runs (97 to 102 atoms): 557 to 876 s each on 16 vCPUs (AMD EPYC).", "r²SCAN+rVV10 elastic constants in VASP, 6 runs (97 to 102 atoms): 644 to 1,357 s each on 16 vCPUs (AMD EPYC, Intel Xeon).", "HSE06 levels in VASP, 4 runs (97 to 102 atoms): 94 to 210 s each on 16 vCPUs (AMD EPYC, Intel Xeon).", "r²SCAN optical spectrum in VASP, 4 runs (97 to 102 atoms): 314 to 1,259 s each on 16 vCPUs (AMD EPYC, Intel Xeon)."]}